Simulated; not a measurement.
{"formula": "Ti2V2Ni", "space_group": "I4/mmm", "property": "relaxed structure and formation energy", "method": {"name": "r²SCAN", "program": "dft", "known_error": "On magnetic metals in our tests, it missed measured formation enthalpies by 0.08 eV per atom and volumes by 2% on average. Its competing phases and elements may have used one too. Put on one zero, their energies agreed within 0.13 meV per atom in nine of ten, but about one magnetic run in fifty ended in another state."}, "notes": ["A learned potential took the relaxation's first steps, and DFT finished it. No distortion of lower symmetry was looked for, except any that an order of spins or orbitals brings, so the crystal may be unstable against one.", "The hull is built from a list of measured and predicted phases of these elements, in the same method. Most of those were relaxed by a learned potential and then loosely by DFT, which in a few left the potential's cell as it was.", "In our tests the cohesive energies of 22 transition metals missed by 0.4 eV per atom on average, and a compound carries its elements' errors in proportion.", "The states at the Fermi level are averaged over about 0.1 eV.", "The formation energy is relative to ω-Ti (lower in r²SCAN than its usual form), bcc V and ferromagnetic fcc Ni.", "Our list of phases has no other structure of this formula, so none was compared."], "caution": "Some of these results are doubtful; see the notes after them.", "structure": {"cell": {"a": 3.049, "c": 15.095}, "sites": [["Ti", "4e", 0, 0, 0.4016], ["V", "4e", 0, 0, 0.2044], ["Ni", "2a", 0, 0, 0]], "relaxed_in": "r²SCAN", "before_relaxation": {"source": "a calculated one from the Alexandria database", "space_group": "I4/mmm", "cell": {"a": 3.038, "c": 15.29}, "sites": [["Ti", "4e", 0, 0, 0.4004], ["V", "4e", 0, 0, 0.2047], ["Ni", "2a", 0, 0, 0]]}}, "values": {"formation_energy_eV_per_atom": -0.174, "energy_above_hull_meV_per_atom": 0, "cohesive_energy_eV_per_atom": 4.85, "band_gap_eV": 0.0, "states_at_fermi_level_per_eV_per_atom": 1.06, "unenhanced_sommerfeld_coefficient_mJ_per_K2_per_mol_of_atoms": 2.5, "density_g_per_cm3": 6.07, "volume_Å3_per_atom": 14.03, "magnetic_order": "antiferromagnetic", "kind_of_order_is_decided_in_this_method": false, "net_moment_μB_per_formula_unit": 0.0, "dimensions_of_bonding": 3, "is_polar": false, "nearest_neighbours_Å": {"V–V": 2.56, "Ti–Ni": 2.62}, "neighbours": {"Ti": "4 Ni at 2.62 Å, 5 V (4 at 2.68 and 1 at 2.98 Å) and 5 Ti (1 at 2.97 and 4 at 3.05 Å)", "V": "8 V (4 at 2.56 and 4 at 3.05 Å), 5 Ti (4 at 2.68 and 1 at 2.98 Å) and 1 Ni at 3.09 Å", "Ni": "8 Ti at 2.62 Å, 4 Ni at 3.05 Å and 2 V at 3.09 Å"}, "lowest_mixture_of_other_formulas": [{"formula": "TiV2", "space_group": "I4/mmm", "share_of_atoms": 0.6, "formation_energy_eV_per_atom": -0.016, "structure_is_from": "Alexandria"}, {"formula": "TiNi", "space_group": "Cmcm", "share_of_atoms": 0.4, "formation_energy_eV_per_atom": -0.4, "structure_is_from": "the Materials Project"}], "energy_above_that_mixture_meV_per_atom": -4}, "notes_on_the_results": {"notes": ["The relaxed crystal is itself among the listed phases, one from Alexandria.", "The magnetic order is undecided, since the lowest states are too close to rank with confidence. DFT often gives a metal weak moments that the real one lacks, so this one's may not be real.", "In its magnetic order, a distortion strains the crystal by up to 1.0%, which is averaged out in the structure that is given."]}, "run_times": {"relaxation_and_ground_state": ["The learned potential PET-OMat, first guess at the structure, which DFT may not use (5 atoms): 8 s on 4 vCPUs (Intel Xeon).", "r²SCAN single point, 12 runs: from 7 s (5 atoms, 675 k-points, light settings) to 22 s (10 atoms, 392 k-points, spin-polarised, light settings) on 4 vCPUs, summing to 2.3 min.", "r²SCAN single point, 4 runs (10 atoms, spin-polarised): from 12 s (400 k-points, light settings) to 35 s (800 k-points) on 16 vCPUs (AMD EPYC), summing to 79 s.", "r²SCAN relaxation, 2 runs (5 atoms, 576 k-points): 13 s (5 steps) and 17 s (6 steps) on 4 vCPUs (AMD EPYC).", "r²SCAN relaxation, 2 runs: 11 s (5 atoms, 1,600 k-points, 4 steps) and 1.9 min (10 atoms, 800 k-points, spin-polarised, 11 steps) on 16 vCPUs (AMD EPYC).", "r²SCAN single point with band energies (10 atoms, 800 k-points, bands at 286 k-points, spin-polarised): 45 s on 16 vCPUs (AMD EPYC).", "Together these used 78 vCPU-minutes."]}}